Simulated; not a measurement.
{"formula": "MnPd6Pt2", "space_group": "C2/m", "property": "electric field gradients and quadrupole couplings", "method": {"name": "r²SCAN", "program": "our DFT code", "known_error": "These runs use our DFT code's usual PAW data, as the ground state did."}, "notes": ["The gradients are for atoms at rest. Vzz is the tensor's principal value of largest size. A coupling is the size of eQVzz/h, for the isotope's tabulated quadrupole moment Q (Stone, IAEA, INDC(NDS)-0833, 2021). A site's number counts its element's sites in the structure's order.", "Spin–orbit coupling is left out, which can move the gradients at and beside Pt. In our tests it moved some heavy elements' by next to nothing, and Bi's in Bi₂Se₃ by over half.", "We haven't compared a gradient at Pt with measurement, so the known error doesn't cover it.", "The gradients are those of the magnetic state, whose order, uneven filling of the orbitals or slight distortion can give a site a gradient or an asymmetry that the structure's symmetry forbids. Where it makes a site's atoms differ, the largest is given. An NQR line leaves out the hyperfine field of that order, which would split it.", "The remaining notes are on the crystal's structure and ground state.", "r²SCAN can give a metal moments that are too large, or that the real one lacks, and can choose the wrong order."], "caution": "Some of these results are doubtful; see the notes after them.", "values": {"sites": {"Mn": {"Vzz_1e21_V_per_m2": 1.27, "asymmetry": 0.2, "isotope": "55Mn", "quadrupole_coupling_size_MHz": 10.2, "highest_NQR_line_MHz": 3.02}, "Pd1": {"Vzz_1e21_V_per_m2": -1.14, "asymmetry": 0.6, "isotope": "105Pd", "quadrupole_coupling_size_MHz": 18.2, "highest_NQR_line_MHz": 5.15}, "Pd2": {"Vzz_1e21_V_per_m2": 1.32, "asymmetry": 0.69, "isotope": "105Pd", "quadrupole_coupling_size_MHz": 21.1, "highest_NQR_line_MHz": 5.88}, "Pd3": {"Vzz_1e21_V_per_m2": 2.03, "asymmetry": 0.52, "isotope": "105Pd", "quadrupole_coupling_size_MHz": 32.3, "highest_NQR_line_MHz": 9.26}, "Pt": {"Vzz_1e21_V_per_m2": 0.82, "asymmetry": 0.15, "Vzz_axis": "at 59° to its shortest bond (to Pd)"}}}, "structure": {"cell": {"a": 8.729, "b": 3.924, "c": 8.25, "beta": 107.96}, "sites": [["Mn", "2a", 0, 0, 0], ["Pd", "4i", 0.002, 0, 0.6712], ["Pd", "4i", 0.3317, 0, 0.1103], ["Pd", "4i", 0.3334, 0, 0.4448], ["Pt", "4i", 0.3374, 0, 0.781]], "relaxed_in": "r²SCAN", "starting_structure": "a calculated one from the Alexandria database"}, "ground_state": {"method": "r²SCAN", "program": "our DFT code", "energy_above_hull_meV_per_atom": 24, "magnetic_order": "antiferromagnetic"}, "notes_on_the_results": {"notes": ["At Pt, a coarser mesh of k-points changes the gradient by 23%.", "By Löwdin's projections in our DFT code, Pt's d orbitals hold 9.05 electrons, and dxy + dx²−y² − (dxz + dyz)/2 − dz² is −0.02, with z along the axis of Vzz. These counts move charge from anions to cations, so they compare only between sites with like neighbours, and to about 0.03 electron. A positive imbalance makes Vzz more positive, but uneven p orbitals, which aren't counted, often outweigh it.", "The gradient at Pd1, Pd2, Pd3 and Pt is what is left of large parts that cancel. In our repeats of gradients over 0.3 × 10²¹ V/m² that passed our other checks, our DFT code's and VASP's sizes differed by over a quarter at 3 of 36 sites of Pd.", "At Mn, Pd1, Pd2 and Pd3, a coarser mesh of k-points may change the gradient by up to a quarter, or by 0.04 × 10²¹ V/m² where it is small."]}, "run_times": {"this_property": ["Our DFT code, r²SCAN single point with electric field gradients (18 atoms, 704 k-points, spin-polarised): 2.7 min on 16 vCPUs (Intel Xeon).", "Our DFT code, r²SCAN single point with electric field gradients on a coarser k-mesh as a check (18 atoms, 336 k-points, spin-polarised): 3.1 min on 16 vCPUs (Intel Xeon).", "Our DFT code, r²SCAN single point (18 atoms, 384 k-points, spin-polarised): 93 s on 16 vCPUs (AMD EPYC).", "Together these used 2.0 vCPU-hours."]}}